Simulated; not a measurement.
{"material": "amorphous SiO₂/largely crystalline HfO₂ with an oxide layer of Sc, at 3.6×10¹⁴ cations/cm²", "family": "thinner and thicker dipole layers between amorphous silica and largely crystalline hafnia", "design": {"dopant": "Sc", "codopant": null, "share": 50, "cations": 4}, "added_cations_1e14_per_cm2": {"Sc": 3.63}, "method": "Learned potentials made this structure. NEP89 quenched the two films, and PET-MAD relaxed them, and then, with every mass set to 25 u, melted the middle of the stack at 5000 K, held it at 3200 K for 4.5 ps, cooled it to 1400 K in 9 ps and then to 100 K, and relaxed it. r²SCAN at 500 eV (PAW, Γ point, dipole correction) then relaxed it for up to 12 steps, towards 0.12 eV/Å. Atoms tagged 0 stayed where the potentials put them, and those tagged 2 moved as one body. The undoped stacks' and crystalline oxides' values were calculated beforehand in the DFT code, with the same PAW files. A threshold shift is the vacuum step of a blank, which is the same stack with a layer of HfO₂, less this stack's. The blank's layer has as many cations as this one. What HSE06 adds to the blank is taken from a blank with eight. No cell was tested for whether bonds still join the silica to the hafnia.", "check_against_measurements": "At this dose the method failed its check. With La, Al and Y, mean shifts from the blank were 0.165 V off, where predicting no shift gives 0.166, though the three came out in the measured order. From the stack with no layer, which wasn't the check's zero, they were 0.05 V off. The measured values were interpolated or scaled from other doses, and the other elements and quantities are unchecked at this one. Measured with Sc alone, in other stacks: −0.05 V for a whole film of its oxide, with fixed charge taken out (Adachi et al., ECS Transactions 11(4), 157, 2007).", "limits": "There is no silicon channel, gate metal or fixed charge, and the layer was put at the interface by hand. The potentials have no explicit long-range electrostatics. PET-MAD's energies favour large dipoles more than r²SCAN's do, so it probably exaggerates differences between layers. The slab's free faces can set its gap. The melt's height is fixed by an assumed volume for each oxide, which the added thickness mostly repeats.", "note": "This is one small glass. Its step scatters from glass to glass by 0.6 to 1.2 V, depending on the layer, so only the mean of many is a prediction. A state's shares are as the DFT code divides it among the atoms, and another division would give other shares.", "zero_of_the_shifts": "The blank only adds HfO₂ to HfO₂, which should shift nothing, yet its vacuum step lies 0.21 ± 0.05 V from that of the stack with no layer, for an unknown cause. So the zero of these shifts is unsure by about that much, and those from the blank were mostly more negative than the measured ones. This layer's mean shift is negative from the blank and positive from the stack with no layer, so the calculation doesn't show which way it moves a threshold.", "threshold_shift_of_all_cells_V": {"mean": -0.007, "standard_error": 0.067, "cells": 128, "mean_from_the_stack_with_no_layer": 0.206}, "r2SCAN": {"vacuum_step_hafnia_less_silica_eV": -1.57, "slab_gap_eV": 4.273, "highest_filled_state_shares": {"O": 0.95, "Si": 0.0, "Hf": 0.05, "Sc": 0.0}, "lowest_empty_state_shares": {"O": 0.31, "Si": 0.01, "Hf": 0.28, "Sc": 0.4}, "threshold_shift_V": -0.097, "largest_force_left_eV_per_angstrom": 0.118, "dopants": {"Sc": {"effective_coordination_number": 4.41, "oxygen_bond_angstrom": 2.048, "share_of_its_oxygens_on_Si": 0.38, "share_of_its_oxygens_on_Hf": 0.75}}, "Si_O_Si_bridges": 44, "oxygens_on_one_Si": 8, "O_O_bonds": 0}, "structure_from_the_learned_potentials": {"cell_angstrom": [10.5, 10.5, 28.0], "elements": "O O O Si O O Si O O Si Si Si O O Si Si O Si O Si O Si Si Si O O Si O Si O O O Si Si O O Si O O Si O O Si O O O O O O O O O O Si O Si Si O O Si O O O O O O O O Si O O O O O O O Hf Hf Hf Hf Hf Hf O Hf O Hf O O O O Hf O Hf O O O Hf O O Hf O O O O O O Hf Hf O O O O Hf Hf O O O O O O O O O O Hf O O O O O Hf Hf Hf Hf O Hf O Hf O O O O O Hf O O Sc Sc Sc O O Sc O O", "tags": "1001000010000011101111011111001000101000010000101111001100011000011101012112222121111112122211222211221111112121212121112122212122112222121212211111111111", "positions_angstrom": [[1.304, 9.942, 12.781], [1.394, 6.51, 7.622], [8.62, 4.161, 5.365], [0.421, 5.739, 10.859], [8.257, 10.079, 8.904], [5.277, 7.773, 5.836], [3.845, 8.242, 6.404], [9.301, 0.424, 6.803], [5.142, 8.295, 10.404], [4.896, 7.31, 9.115], [1.675, 0.043, 8.99], [8.517, 4.153, 8.493], [9.757, 8.275, 7.536], [2.667, 0.768, 7.953], [8.172, 9.581, 10.463], [6.885, 1.72, 11.193], [5.568, 2.071, 12.138], [6.628, 7.547, 6.69], [4.268, 5.938, 9.774], [2.581, 0.032, 12.01], [3.987, 2.196, 10.062], [7.357, 5.465, 13.437], [4.367, 3.67, 6.407], [4.763, 8.245, 12.0], [9.512, 9.824, 11.385], [7.978, 7.954, 10.445], [8.31, 6.41, 10.875], [7.144, 6.0, 11.935], [2.022, 5.938, 6.239], [6.277, 7.185, 8.257], [5.795, 8.352, 13.242], [3.202, 4.806, 6.273], [3.911, 0.792, 6.943], [8.727, 9.536, 7.454], [6.528, 2.403, 9.739], [3.847, 7.892, 8.008], [10.181, 10.158, 12.826], [3.892, 2.138, 5.985], [4.679, 3.568, 7.997], [0.535, 7.675, 8.342], [0.061, 2.708, 6.533], [8.218, 2.399, 11.684], [7.195, 4.681, 6.035], [7.486, 8.92, 6.622], [1.434, 8.998, 8.586], [0.747, 5.16, 5.523], [6.034, 4.684, 13.882], [3.81, 9.864, 6.162], [0.096, 6.834, 9.65], [7.027, 0.072, 11.091], [4.15, 6.751, 12.238], [3.006, 1.572, 12.437], [7.202, 4.192, 7.573], [10.064, 4.243, 6.184], [3.502, 7.511, 17.64], [3.546, 5.646, 11.226], [5.148, 2.332, 8.925], [7.341, 6.294, 5.974], [0.371, 0.977, 8.789], [4.081, 2.538, 11.639], [2.209, 0.088, 10.467], [2.702, 7.331, 5.65], [9.688, 4.899, 7.636], [8.979, 2.593, 8.609], [5.714, 4.137, 5.557], [9.684, 6.344, 11.792], [3.775, 4.131, 11.792], [8.28, 5.193, 9.76], [9.943, 1.676, 7.658], [0.209, 4.143, 10.945], [5.21, 1.019, 7.938], [3.794, 9.522, 12.27], [9.986, 0.915, 22.635], [8.652, 4.434, 13.564], [6.561, 9.947, 18.96], [1.236, 3.308, 20.619], [2.989, 4.726, 21.101], [1.236, 2.063, 22.207], [8.242, 7.308, 22.21], [5.788, 3.718, 15.59], [6.488, 4.727, 21.1], [4.1, 2.524, 18.633], [5.225, 9.249, 16.115], [8.246, 5.15, 18.141], [1.976, 6.018, 11.199], [1.331, 4.52, 18.222], [6.493, 1.891, 15.542], [8.248, 8.557, 20.628], [9.998, 9.429, 18.93], [1.238, 5.836, 20.82], [9.989, 9.972, 21.113], [1.24, 8.558, 20.627], [1.977, 2.867, 15.64], [8.618, 6.966, 17.486], [9.992, 8.604, 22.59], [2.988, 8.606, 22.583], [8.237, 2.061, 22.205], [2.986, 3.358, 22.576], [7.568, 6.712, 14.531], [5.282, 7.567, 15.013], [9.987, 3.357, 22.581], [4.737, 0.588, 20.817], [3.221, 4.786, 19.024], [6.509, 5.064, 19.025], [2.349, 2.677, 17.793], [1.456, 1.015, 15.668], [4.84, 5.915, 18.106], [9.801, 4.546, 15.243], [4.739, 5.84, 20.812], [1.126, 6.611, 18.066], [6.485, 3.357, 22.571], [2.9, 9.726, 18.976], [2.986, 9.974, 21.11], [1.288, 8.56, 18.531], [2.992, 6.163, 22.629], [0.04, 6.386, 15.32], [8.24, 0.584, 20.821], [9.952, 4.677, 19.007], [9.76, 9.164, 14.085], [4.619, 0.849, 17.665], [2.987, 0.918, 22.632], [0.668, 3.563, 14.168], [1.235, 0.586, 20.822], [4.735, 3.314, 20.617], [6.487, 9.975, 21.109], [3.989, 2.659, 15.245], [6.489, 6.164, 22.628], [0.971, 8.785, 16.499], [8.243, 3.308, 20.619], [8.24, 5.837, 20.817], [8.088, 8.747, 18.386], [4.774, 9.206, 18.201], [4.736, 2.064, 22.201], [4.74, 7.31, 22.207], [9.988, 6.162, 22.633], [9.989, 4.723, 21.105], [0.202, 3.577, 16.742], [1.239, 7.309, 22.212], [2.327, 4.975, 16.371], [6.49, 8.606, 22.581], [3.368, 7.423, 14.798], [4.738, 8.562, 20.625], [6.485, 0.917, 22.63], [1.978, 6.919, 16.072], [5.374, 5.855, 16.19], [8.642, 9.442, 16.561], [9.87, 3.03, 12.414], [9.021, 7.777, 15.42], [4.963, 0.824, 15.68], [7.983, 4.322, 16.363], [9.968, 1.139, 13.408], [10.421, 10.375, 15.657], [6.07, 7.587, 18.266], [5.096, 3.725, 17.539]]}, "structure_after_r2SCAN": {"cell_angstrom": [10.5, 10.5, 28.0], "elements": "O O O Si O O Si O O Si Si Si O O Si Si O Si O Si O Si Si Si O O Si O Si O O O Si Si O O Si O O Si O O Si O O O O O O O O O O Si O Si Si O O Si O O O O O O O O Si O O O O O O O Hf Hf Hf Hf Hf Hf O Hf O Hf O O O O Hf O Hf O O O Hf O O Hf O O O O O O Hf Hf O O O O Hf Hf O O O O O O O O O O Hf O O O O O Hf Hf Hf Hf O Hf O Hf O O O O O Hf O O Sc Sc Sc O O Sc O O", "tags": "1001000010000011101111011111001000101000010000101111001100011000011101012112222121111112122211222211221111112121212121112122212122112222121212211111111111", "positions_angstrom": [[1.29, 10.09, 12.801], [1.394, 6.51, 7.622], [8.62, 4.161, 5.365], [0.42, 5.73, 10.84], [8.257, 10.079, 8.904], [5.277, 7.773, 5.836], [3.845, 8.242, 6.404], [9.301, 0.424, 6.803], [5.162, 8.298, 10.404], [4.896, 7.31, 9.115], [1.675, 0.043, 8.99], [8.517, 4.153, 8.493], [9.757, 8.275, 7.536], [2.667, 0.768, 7.953], [8.193, 9.636, 10.465], [6.905, 1.733, 11.175], [5.616, 2.135, 12.138], [6.628, 7.547, 6.69], [4.265, 5.949, 9.778], [2.592, 0.088, 12.006], [4.002, 2.199, 10.072], [7.259, 5.61, 13.343], [4.367, 3.67, 6.407], [4.754, 8.267, 11.994], [9.541, 9.978, 11.347], [8.064, 8.012, 10.45], [8.322, 6.447, 10.833], [7.084, 6.122, 11.836], [2.022, 5.938, 6.239], [6.277, 7.185, 8.257], [5.731, 8.4, 13.301], [3.202, 4.806, 6.273], [3.911, 0.792, 6.943], [8.727, 9.536, 7.454], [6.534, 2.411, 9.724], [3.847, 7.892, 8.008], [10.173, 10.322, 12.792], [3.892, 2.138, 5.985], [4.679, 3.568, 7.997], [0.535, 7.675, 8.342], [0.061, 2.708, 6.533], [8.275, 2.359, 11.612], [7.195, 4.681, 6.035], [7.486, 8.92, 6.622], [1.434, 8.998, 8.586], [0.747, 5.16, 5.523], [5.846, 5.083, 13.848], [3.81, 9.864, 6.162], [0.09, 6.842, 9.653], [7.01, 0.08, 11.093], [4.105, 6.798, 12.237], [3.074, 1.6, 12.459], [7.202, 4.192, 7.573], [10.064, 4.243, 6.184], [3.358, 8.089, 17.437], [3.54, 5.671, 11.228], [5.148, 2.332, 8.925], [7.341, 6.294, 5.974], [0.371, 0.977, 8.789], [4.123, 2.575, 11.638], [2.199, 0.125, 10.47], [2.702, 7.331, 5.65], [9.688, 4.899, 7.636], [8.979, 2.593, 8.609], [5.714, 4.137, 5.557], [9.671, 6.297, 11.783], [3.796, 4.16, 11.786], [8.271, 5.211, 9.743], [9.943, 1.676, 7.658], [0.204, 4.139, 10.899], [5.21, 1.019, 7.938], [3.78, 9.546, 12.232], [9.733, 1.57, 22.566], [8.38, 4.392, 13.481], [6.321, 10.564, 18.882], [0.984, 3.964, 20.55], [2.736, 5.381, 21.031], [0.984, 2.718, 22.138], [7.99, 7.963, 22.141], [5.594, 4.231, 15.596], [6.236, 5.382, 21.03], [3.843, 3.117, 18.606], [4.893, 9.884, 16.032], [8.005, 5.647, 18.085], [1.965, 6.013, 11.199], [1.091, 5.143, 18.182], [6.228, 2.394, 15.507], [7.995, 9.212, 20.558], [9.715, 10.063, 18.857], [0.986, 6.491, 20.751], [9.737, 10.627, 21.044], [0.987, 9.213, 20.558], [1.694, 3.429, 15.664], [8.363, 7.477, 17.451], [9.74, 9.259, 22.52], [2.735, 9.261, 22.514], [7.985, 2.716, 22.136], [2.733, 4.014, 22.506], [7.934, 6.684, 14.406], [4.855, 8.115, 15.065], [9.734, 4.012, 22.511], [4.484, 1.243, 20.747], [2.988, 5.429, 18.973], [6.267, 5.682, 18.96], [2.081, 3.282, 17.813], [1.112, 1.596, 15.778], [4.6, 6.492, 18.026], [9.477, 5.063, 15.098], [4.487, 6.495, 20.743], [0.944, 7.25, 18.049], [6.233, 4.012, 22.502], [2.643, 10.297, 18.893], [2.733, 10.629, 21.04], [0.984, 9.211, 18.447], [2.74, 6.818, 22.559], [-0.093, 6.827, 15.31], [7.987, 1.239, 20.752], [9.724, 5.316, 18.963], [9.63, 9.409, 14.031], [4.346, 1.453, 17.635], [2.735, 1.573, 22.562], [0.428, 4.007, 14.136], [0.983, 1.241, 20.753], [4.482, 3.969, 20.547], [6.235, 10.63, 21.039], [3.719, 3.218, 15.251], [6.237, 6.819, 22.558], [0.69, 9.317, 16.414], [7.991, 3.964, 20.55], [7.988, 6.492, 20.747], [7.811, 9.32, 18.285], [4.525, 9.822, 18.129], [4.484, 2.719, 22.132], [4.488, 7.965, 22.137], [9.736, 6.817, 22.563], [9.737, 5.379, 21.035], [-0.045, 4.274, 16.674], [0.987, 7.964, 22.142], [2.167, 5.548, 16.378], [6.238, 9.261, 22.511], [3.02, 7.954, 14.642], [4.486, 9.217, 20.555], [6.233, 1.572, 22.56], [1.717, 7.46, 16.029], [5.22, 6.427, 16.111], [8.392, 9.932, 16.448], [9.79, 3.198, 12.438], [8.886, 8.164, 15.417], [4.647, 1.406, 15.62], [7.712, 4.749, 16.361], [9.984, 1.299, 13.447], [10.132, 10.896, 15.504], [5.837, 8.204, 18.182], [4.834, 4.321, 17.511]]}, "run_times": ["melt and quench of 2 cells with the learned potential PET-MAD, 64 runs (154 atoms): 1,883 to 4,346 s each on 4 vCPUs (AMD EPYC, Intel Xeon).", "r²SCAN relaxation, 128 runs (154 atoms): 101 to 874 s each on 16 vCPUs (AMD EPYC, Intel Xeon).", "HSE06 single point, 4 runs (154 atoms): 328 to 434 s each on 16 vCPUs (AMD EPYC)."]}